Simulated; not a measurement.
{"formula": "K3Pu2O7", "space_group": "Cmc2_1", "property": "magnetic ground state among collinear orders", "method": {"name": "r²SCAN+U (U = 1 eV on Pu)", "program": "dft", "known_error": "Our tests don't give its error for the magnetic order of a compound of Np or Pu, and it can choose the wrong order, or give one to a crystal that really has none."}, "notes": ["The moments are spins alone, and a site's is that within a sphere whose radius is about 0.4 of its atom's shortest bond.", "A label such as Pu1 counts that element's sites, in the structure's order.", "The values with spin–orbit coupling rest on a further run, with no atom moved and the spins started along c. All the others leave it out. A small change in an actinide's spin doesn't show that the coupling matters little.", "The moments on plutonium are the spins alone, without the orbital moment, which opposes the spin and is usually as large or larger. The real moments on plutonium, and their order, may be quite different, or they may vanish.", "With spin–orbit coupling a gap in r²SCAN+U is usually too narrow, so it needn't be nearer the real one than the gap without.", "With a U, an order of the f orbitals can distort a crystal far more than it really does."], "caution": "Some of these results are doubtful; see the notes after them.", "values": {"magnetic_order": "ferrimagnetic", "kind_of_order_is_decided_in_this_method": true, "net_moment_μB_per_formula_unit": 1.0, "magnetisation_T": 0.059, "site_moments_μB": {"Pu1": -1.96, "Pu2": 2.65, "O2": 0.07, "O1": 0.15, "O3": -0.08}, "with_spin_orbit": {"sizes_of_spin_moments_μB": {"Pu": {"from": 1.8, "to": 2.44}, "O": {"from": 0.02, "to": 0.13}}, "net_spin_moment_μB_per_formula_unit": 0.93}, "without_it_on_the_same_k_points": {"sizes_of_spin_moments_μB": {"Pu": {"from": 1.96, "to": 2.65}, "O": {"from": 0.02, "to": 0.15}}, "net_spin_moment_μB_per_formula_unit": 1.0}, "list_of_orders_from_another_structure_or_filling": [{"order": "spins opposed in all of the Pu–Pu pairs at 4.20 Å, none at 4.29 Å and all at 7.25 Å", "energy_meV_per_magnetic_atom": -28}, {"order": "spins opposed in all of the Pu–Pu pairs at 4.20 Å, none at 4.29 Å and none at 7.25 Å", "energy_meV_per_magnetic_atom": -28}, {"order": "the ground state's order (spins opposed in all of the Pu–Pu pairs at 4.20 Å, all at 4.29 Å and half at 7.25 Å)", "energy_meV_per_magnetic_atom": -25}, {"order": "spins opposed in all of the Pu–Pu pairs at 4.20 Å, half at 4.29 Å and half at 7.25 Å", "energy_meV_per_magnetic_atom": -8.5}, {"order": "parallel spins", "energy_meV_per_magnetic_atom": 0}]}, "structure": {"cell": {"a": 6.054, "b": 21.673, "c": 6.059}, "sites": [["K", "4a", 0, 0.0611, 0], ["K", "4a", 0, 0.25, 0.0002], ["K", "4a", 0, 0.4394, 0.0025], ["Pu", "4a", 0, 0.1533, 0.5005], ["Pu", "4a", 0, 0.3485, 0.5001], ["O", "4a", 0, 0.0658, 0.5066], ["O", "4a", 0, 0.245, 0.4959], ["O", "4a", 0, 0.4392, 0.4982], ["O", "8b", 0.2469, 0.1542, 0.7511], ["O", "8b", 0.2484, 0.1545, 0.2535]], "relaxed_in": "r²SCAN+U (U = 1 eV on Pu)", "starting_structure": "a calculated one from the Alexandria database"}, "ground_state": {"method": "r²SCAN+U", "program": "dft", "energy_above_hull_meV_per_atom": 50}, "notes_on_the_results": {"notes": ["By their coarse meshes of k-points, the list's energies can be several meV off.", "The runs in the list of orders had another structure, spin state or filling of the orbitals than the ground state, so their energies don't measure the coupling of its spins.", "The crystal's structure is within 0.1 Å of space group Cmcm.", "The crystal's relaxation began in space group I4/mmm with 12 atoms in the primitive cell, and didn't keep that symmetry.", "Spins are opposed in all of the Pu1–Pu2 pairs at 4.23 Å and in all at 4.28 Å. The pairs that O bridges at over 140° are Pu–O–Pu at 4.23 Å (179°) and 4.28 Å (178°), all opposed.", "This is the lowest state found from 11 collinear starts. The list's distances and energies, per Pu, are from rougher runs with fewer k-points, on the structure to which parallel spins first relaxed. With the two compared states relaxed and with the full k-points, this state lies 16.1 meV per Pu below parallel spins. The order that is lowest in the list ends 3.8 meV per Pu above this one. The list leaves out further states, from +0.1 up. In the list, the states at −28, −8.5 and 0 are metals.", "Parallel spins gain 92 meV per Pu by a distortion that changes the crystal's symmetry, to which an opposed order led, and the comparison allows for that. Much of that gain may come from another filling of the f orbitals, and not from the atoms' moves.", "The electrons with a U may settle in several states, and this is the lowest that a search found in this cell. The orbitals with a U have less symmetry than the starting structure, and the atoms were free to follow. A run that starts from free atoms' orbitals, with high parallel spins, ends instead in a metal. That lies 20 meV per atom above the lowest state that a search of the orbitals finds, with both on a starting guess that a learned potential had relaxed and DFT hadn't."]}}